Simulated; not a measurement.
{"formula": "ScTiAu6", "space_group": "Pmm2", "property": "magnetic moments under pressure", "method": {"name": "r²SCAN, from cells of slightly less and more volume with the shape and atoms relaxed, at 0 K", "program": "dft", "known_error": "In our tests of r²SCAN on three strongly magnetic metals, the net moment's fall with pressure was within 12% of the measured one in two of them, but three times too small in YFe₂, and in 29 crystals whose d ln m/d ln V was 1 or more, another meta-GGA found no magnetic order in half, and typically differed by a factor of two in the rest."}, "notes": ["The values leave out spin–orbit coupling.", "The remaining notes are on the crystal's structure and ground state.", "r²SCAN can give a metal moments that are too large, or that the real one lacks, and can choose the wrong order."], "caution": "The crystal's structure or ground state is in some doubt; see the notes after the results.", "values": {"log_moment_slope_with_log_volume": 1.7, "hydrostatic_bulk_modulus_GPa": 147}, "structure": {"cell": {"a": 4.798, "b": 5.866, "c": 4.949}, "sites": [["Sc", "1a", 0, 0, 0], ["Ti", "1d", 0.5, 0.5, 0.3109], ["Au", "1b", 0, 0.5, 0.0097], ["Au", "1c", 0.5, 0, 0.3155], ["Au", "2g", 0, 0.2554, 0.496], ["Au", "2h", 0.5, 0.255, 0.8195]], "relaxed_in": "r²SCAN", "starting_structure": "a calculated one from the Open Quantum Materials Database"}, "ground_state": {"method": "r²SCAN", "program": "dft", "energy_above_hull_meV_per_atom": 27, "magnetic_order": "ferromagnetic", "kind_of_order_is_decided_in_this_method": false}, "notes_on_the_results": {"notes": ["With 2% less and more volume (steps of 0.02 in ln V), and the shape and atoms relaxed, in the same magnetic order, the pressure changes by +3.10 and −2.78 GPa, which is a bulk modulus of 147 GPa. Each 1% of volume changes a by 0.32%, b by 0.44% and c by 0.24%.", "The integral of the spin density's size, which is 0.10 μB per atom, changes by −3.33% when squeezed and by +3.48% when stretched, so d ln m/d ln V is 1.70. The net moment changes by −0.011 and +0.009 μB per formula unit.", "The remaining notes are on the crystal's structure and ground state.", "The magnetic order is undecided, since the lowest states are too close to rank with confidence."]}, "run_times": {"this_property": ["r²SCAN relaxation in a fixed cell, 6 runs (8 atoms, 588 k-points, spin-polarised): from 28 s (2 steps) to 79 s (3 steps) on 16 vCPUs, summing to 4.6 min."]}}